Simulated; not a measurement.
{"reaction": "[Co(H₂O)₆]²⁺ + C₅HF₆O₂⁻ ⇌ [Co(C₅HF₆O₂)(H₂O)₄]⁺ + 2 H₂O", "what": "Binding of C₅HF₆O₂⁻, to give Co(II) with 1 × hexafluoroacetylacetonate, at a net charge of +1", "ligand": {"name": "hexafluoroacetylacetonate", "as_a_neutral_molecule": "C₅H₂F₆O₂", "SMILES_without_its_movable_protons,_and_with_its_donors_numbered": "FC(F)(F)C(=[O:1])[CH-:3]C(C(F)(F)F)=[O:2]"}, "about": "An equilibrium in water at 25 °C and infinite dilution, of the sort that decides what wet etches, cleans and polishes dissolve and keep in solution. A complex here has one central atom, and is given in its lowest form found, with whatever number of bound waters that has. Ions and ligands are crossed to fill series, so many of these species would really precipitate, polymerise or react further, or form too slowly to be seen, and none of that is considered.", "series": ["Binding of C₅HF₆O₂⁻, to give M(II) with 1 × hexafluoroacetylacetonate, at a net charge of +1", "Binding of L, with a charge of −1, to give Co(II) with 1 × L, at a net charge of +1", "Binding of C₅HF₆O₂⁻, to give Co(II) with n × hexafluoroacetylacetonate, at a net charge of +2 − n"], "method": {"solvent": "There are two models of the water, both inside a continuum. The fuller one gives each solute 12 explicit outer waters, beyond any that are bound to its centre. The other has no outer waters. The continuum has no hydrogen bonds, and hydrates small or highly charged ions too weakly, so without outer waters a reaction that neutralises charge is often too favourable by many powers of ten.", "structures": "The learned potential OrbMol-v2, with a cheap continuum and corrections from DFT, searched the number of bound waters, the donors, the protons' places, the shape and the conformation. The lowest forms were then relaxed in B3LYP-D4 by PySCF, in C-PCM water with SMD's radii, with def2-SVP on H to F, def2-TZVP on heavier atoms (less the main groups' f functions), and diffuse functions on N, chalcogens and halogens. They were ranked by their free energy in ωB97M-V, the main method, less 8 kJ/mol for each bound water, which is our estimate of its gain from outer waters. The lowest was given outer waters, as were any close second and any likely form with one or two more bound waters, which may last only among outer ones. The lowest of those was then taken, by that method and the potential's vibrations, or by DFT's own where those were in doubt. It's used in every method. The model with no outer waters uses the form from which that cluster was begun, which needn't be its own lowest. Except under its clusters, a species is described below as it is with no outer waters.", "outer_waters": "The learned potential searched about 250 arrangements of the outer waters on that form, and B3LYP-D4 relaxed the whole of the likeliest cluster in which the solute keeps its protons and ligands. Its vibrations are from one-sided differences of DFT's forces, less the potential's estimate of their anharmonic error. A solute X has the chemical potential of X(H₂O)₁₂, less that of (H₂O)₁₂ at a twelfth of the liquid's concentration. One minimum so stands for the liquid's many arrangements. Bound waters may come off as it relaxes, which leaves more than 12 outer ones, and those further ones are subtracted at water's own chemical potential. The solute's conformation isn't searched again among the waters, so it may keep an inner hydrogen bond that they would really open. A free ligand, or an ion with only water's ligands, usually has the mean of two or three independent searches. Any CCSD(T) value with outer waters is ωB97M-V's, plus what CCSD(T) changes in the reaction without them, in which each proton is for this counted as H₃O⁺ less H₂O. There is none if a species has another form among the waters.", "free_energies": "All methods share the terms for nuclear motion: a rigid rotor with B3LYP-D4's unscaled harmonic vibrations, from differences of its forces, with Grimme's free-rotor entropy for modes under about 100 cm⁻¹. Small imaginary wavenumbers, which waters' nearly free turns often give, count as real. The terms include the spin's multiplicity and the symmetry number, which for a complex and its clusters is that of its donors on the nearest ideal polyhedron, halved if it's chiral and its ligand isn't. A linear complex has the whole molecule's, if that is larger. Other forms, conformers and orbital degeneracy aren't counted. Solutes are at 1 mol/L, and water is the pure liquid.", "energies": "Final energies are single points by PySCF, in the def2-TZVPD basis with density fitting, in SMD's continuum of water at 25 °C, with SMD18's radii for Br and I and at least 2 Å for each metal. Elements past Kr have def2's scalar-relativistic core potentials, and there is no other relativity, no spin–orbit coupling and no counterpoise correction. The second continuum is C-PCM, with 1.2 times the van der Waals radii (1.32 Å for H, and at least 2.4 Å for metals) and no surface tensions. The values in a vacuum are on the same structures. There most ions with two or more negative charges don't bind their last electrons, which only the basis holds in. Open shells are unrestricted. Several fillings of the centre's open shell were tried where its levels lie close.", "water": "With outer waters, a water molecule's chemical potential is the step from (H₂O)₁₂ to (H₂O)₁₃, by the means of about 16 searches of each. Without them, it's that of one molecule in the continuum, at 55.34 mol/L.", "properties": "Charges, spins and Wiberg's bond orders are of ωB97M-V's orbitals in SMD, in intrinsic atomic orbitals that are built on the free atoms' Hartree–Fock orbitals. The frontier levels are that calculation's too, where the lowest empty one is often a diffuse state, and the dipole is about the centre of mass.", "tests": "Of 464 species that were searched again with twice the starts, 13 came out over 14 kJ/mol lower with outer waters, which is 2.5 powers of ten in a constant, and 13 as much higher. The largest fall was 25 kJ/mol. Of 925 searches of outer waters on ions that had several, 1 ended over 25 kJ/mol above their middle one, or the lower of two. Such a stray is left out, but wouldn't be noticed in a complex with a ligand, which nearly always has only one. In 189 reactions with no outer waters, ωB97M-V/def2-QZVPPD was 2.9 kJ/mol from the main method on average (4.2% of their free energies' mean size). In 189 reactions with no outer waters, ωB97M-V by Psi4 was 0.9 kJ/mol from the main method on average (1.3% of their free energies' mean size).", "runs": "The runs below include those on rival forms, whose warnings needn't apply to the forms that are used."}, "results": [{"model": "with 12 outer waters", "equation": "[Co(H₂O)₆]²⁺ + C₅HF₆O₂⁻ ⇌ [Co(C₅HF₆O₂)(H₂O)₄]⁺ + 2 H₂O", "known_error": "Against 553 binding constants that were measured, or follow from measured constants, ωB97M-V's values with 12 outer waters were 2.5 powers of ten off on average (50% of their mean size), with a mean error of +1.8. The other methods' average misses were: PBE0-D3(BJ) 3.3, r²SCAN-D4 2.9, CCSD(T) 2.5 (on 131). Between like-charged cases that differ only in the ion or the ligand, the 2741 changes were off by 67% of their measured mean size, and 92% of the 1754 of a power of ten or more had the right sign. Within one oxidation state, the 2708 changes were off by 67% of their measured mean size, and 92% of the 1736 of a power of ten or more had the right sign. The check of ωB97M-V, whose marks were 2 powers of ten, 50% and 85%, was missed. For the 172 with a ligand that we class, like this one, as binding by two donors, the mean error was +2.3, with a standard deviation of 1.8. For the 137 with this case's charges, the mean error was +1.3, with a standard deviation of 2.0. For the 52 with this ion, the mean error was +2.8, with a standard deviation of 2.4. Too few have this ligand to give an error for those.", "scatter": "Independent searches of one solute's outer waters scatter by about 6 kJ/mol, which here is a standard deviation of about 1.3 in the value.", "log₁₀ K of binding": {"ωB97M-V": 5.7, "PBE0-D3(BJ)": 7.6, "r²SCAN-D4": 7.4}, "agreement": "The 3 methods agree in sign, and span 1.9, or 33% of ωB97M-V's value. They share the structures and the model of the water, whose errors aren't in that spread."}, {"model": "with no outer waters", "equation": "[Co(H₂O)₆]²⁺ + C₅HF₆O₂⁻ ⇌ [Co(C₅HF₆O₂)(H₂O)₄]⁺ + 2 H₂O", "known_error": "Against 553 binding constants that were measured, or follow from measured constants, ωB97M-V's values with no outer waters were 9.3 powers of ten off on average (185% of their mean size), with a mean error of +9.3. The other methods' average misses were: PBE0-D3(BJ) 10.0, r²SCAN-D4 10.1, LC-ωPBE-D3(BJ) 10.4, CCSD(T) 9.1 (on 188). Between like-charged cases that differ only in the ion or the ligand, the 2741 changes were off by 121% of their measured mean size, and 93% of the 1754 of a power of ten or more had the right sign. Within one oxidation state, the 2708 changes were off by 120% of their measured mean size, and 93% of the 1736 of a power of ten or more had the right sign. The check of ωB97M-V, whose marks were 2 powers of ten, 50% and 85%, was missed. For the 172 with a ligand that we class, like this one, as binding by two donors, the mean error was +9.8, with a standard deviation of 4.6. For the 137 with this case's charges, the mean error was +7.7, with a standard deviation of 4.2. For the 52 with this ion, the mean error was +7.8, with a standard deviation of 5.1. Too few have this ligand to give an error for those.", "log₁₀ K of binding": {"ωB97M-V": 7.1, "PBE0-D3(BJ)": 7.3, "r²SCAN-D4": 8.1, "LC-ωPBE-D3(BJ)": 7.6}, "agreement": "The 4 methods agree in sign, and span 1.0, or 14% of ωB97M-V's value. They share the structures and the model of the water, whose errors aren't in that spread.", "in_another_continuum": {"ωB97M-V in C-PCM": 9.7}}], "free_energy's_parts_kJ_per_mol": {"ωB97M-V energy in a vacuum": -757.7, "ωB97M-V SMD solvation": 725.8, "B3LYP-D4 nuclear motion, with spin and symmetry": -8.6, "total with no outer waters": -40.5, "ωB97M-V change to the model with outer waters": 8.2, "total with 12 outer waters": -32.3}, "species": [{"species": "[Co(H₂O)₆]²⁺", "spin": "quartet", "spins_tried": ["quartet"], "ωB97M-V_⟨S²⟩": 3.754, "coordination_number": 6, "shape": "octahedral", "bonds_to_the_centre": [{"donor": "H₂O", "B3LYP-D4_lengths_Å": [2.112, 2.113, 2.113, 2.126, 2.126, 2.126], "ωB97M-V_bond_orders": [0.16, 0.16, 0.16, 0.16, 0.16, 0.16]}], "ωB97M-V_charges_e": {"Co": 1.44, "H₂O, on average": 0.09}, "ωB97M-V_spin_on_the_centre": 2.8, "most_positive_proton": {"on": "O", "ωB97M-V_charge_e": 0.436, "B3LYP-D4_bond_length_Å": 0.971}, "ωB97M-V_levels_eV": {"highest filled": -10.672, "lowest empty": 0.311}, "ωB97M-V_dipole_D": 8.37, "ωB97M-V_SMD_solvation_energy_kJ_per_mol": -928.8, "B3LYP-D4_zero_point_energy_kJ_per_mol": 384.8, "B3LYP-D4_symmetric_stretch_of_the_bonds_to_the_centre_cm⁻¹": 346, "symmetry_number": 24, "searched": {"relaxations by the learned potential": 396, "constitutions ranked by DFT": 13, "forms that DFT began to relax": 12}, "other_forms": [{"form": "[Co(H₂O)₅]²⁺", "spin": "quartet", "shape": "trigonal bipyramidal", "donors": {"H₂O": 5}, "free_energy_above_it_with_no_outer_waters_kJ_per_mol": {"ωB97M-V": 27.5, "PBE0-D3(BJ)": 23.6, "r²SCAN-D4": 29.8, "LC-ωPBE-D3(BJ)": 21.7}}], "its_clusters_with_outer_waters": [{"hydrogen_bonds_given_to_the_outer_waters": 12, "hydrogen_bonds_taken_from_them": 6, "ωB97M-V_charge_on_them_e": 0.52, "B3LYP-D4_bonds_to_the_centre_Å": {"H₂O": [2.138, 2.142, 2.143, 2.153, 2.156, 2.156]}, "ωB97M-V_chemical_potential_less_that_with_no_outer_waters_kJ_per_mol": -12.3}, {"hydrogen_bonds_given_to_the_outer_waters": 12, "hydrogen_bonds_taken_from_them": 3, "ωB97M-V_charge_on_them_e": 0.63, "B3LYP-D4_bonds_to_the_centre_Å": {"H₂O": [2.072, 2.134, 2.137, 2.148, 2.15, 2.172]}, "ωB97M-V_chemical_potential_less_that_with_no_outer_waters_kJ_per_mol": -23.4}, {"hydrogen_bonds_given_to_the_outer_waters": 12, "hydrogen_bonds_taken_from_them": 4, "ωB97M-V_charge_on_them_e": 0.59, "B3LYP-D4_bonds_to_the_centre_Å": {"H₂O": [2.073, 2.13, 2.151, 2.156, 2.162, 2.167]}, "ωB97M-V_chemical_potential_less_that_with_no_outer_waters_kJ_per_mol": -14.9}]}, {"species": "C₅HF₆O₂⁻", "spin": "singlet", "ωB97M-V_most_negative_donor's_charge_e": -0.64, "ωB97M-V_levels_eV": {"highest filled": -8.718, "lowest empty": 0.54}, "ωB97M-V_dipole_D": 7.58, "ωB97M-V_SMD_solvation_energy_kJ_per_mol": -195.6, "B3LYP-D4_zero_point_energy_kJ_per_mol": 166.1, "symmetry_number": 1, "searched": {"relaxations by the learned potential": 176, "constitutions ranked by DFT": 1, "forms that DFT began to relax": 5}, "its_clusters_with_outer_waters": [{"hydrogen_bonds_given_to_the_outer_waters": 0, "hydrogen_bonds_taken_from_them": 4, "ωB97M-V_charge_on_them_e": -0.23, "ωB97M-V_chemical_potential_less_that_with_no_outer_waters_kJ_per_mol": 13.3}, {"hydrogen_bonds_given_to_the_outer_waters": 0, "hydrogen_bonds_taken_from_them": 4, "ωB97M-V_charge_on_them_e": -0.21, "ωB97M-V_chemical_potential_less_that_with_no_outer_waters_kJ_per_mol": 20.0}, {"hydrogen_bonds_given_to_the_outer_waters": 0, "hydrogen_bonds_taken_from_them": 4, "ωB97M-V_charge_on_them_e": -0.23, "ωB97M-V_chemical_potential_less_that_with_no_outer_waters_kJ_per_mol": 8.4}]}, {"species": "[Co(C₅HF₆O₂)(H₂O)₄]⁺", "spin": "quartet", "spins_tried": ["quartet"], "ωB97M-V_⟨S²⟩": 3.756, "coordination_number": 6, "shape": "octahedral", "opposite_each_other": ["H₂O and H₂O", "H₂O and carbonyl O of C₅HF₆O₂", "H₂O and carbonyl O of C₅HF₆O₂"], "bonds_to_the_centre": [{"donor": "carbonyl O of C₅HF₆O₂", "B3LYP-D4_lengths_Å": [2.058, 2.06], "ωB97M-V_bond_orders": [0.18, 0.18]}, {"donor": "H₂O", "B3LYP-D4_lengths_Å": [2.119, 2.12, 2.131, 2.143], "ωB97M-V_bond_orders": [0.16, 0.16, 0.16, 0.15]}], "ωB97M-V_charges_e": {"Co": 1.43, "C₅HF₆O₂": -0.78, "H₂O, on average": 0.09}, "ωB97M-V_spin_on_the_centre": 2.79, "most_positive_proton": {"on": "O", "ωB97M-V_charge_e": 0.435, "B3LYP-D4_bond_length_Å": 0.971}, "ωB97M-V_levels_eV": {"highest filled": -9.538, "lowest empty": -0.305}, "ωB97M-V_dipole_D": 19.51, "ωB97M-V_SMD_solvation_energy_kJ_per_mol": -337.0, "B3LYP-D4_zero_point_energy_kJ_per_mol": 428.2, "symmetry_number": 2, "searched": {"relaxations by the learned potential": 220, "constitutions ranked by DFT": 19, "forms that DFT began to relax": 9}, "B3LYP-D4_harmonic_wavenumbers_cm⁻¹": "21 34 35 38 54 71 80 88 99 102 104 114 118 125 128 140 150 164 178 192 243 247 260 277 302 311 322 334 344 368 384 389 401 409 477 489 512 526 532 554 564 574 580 588 672 740 745 775 817 825 962 1093 1096 1100 1145 1172 1173 1251 1353 1502 1578 1579 1583 1584 1589 1681 3260 3748 3749 3750 3751 3823 3824 3826 3827", "B3LYP-D4_atoms_Å": "Co 0.000 0.000 0.000; F 4.729 -2.260 -1.229; C 3.553 -1.834 -1.707; F 2.938 -2.889 -2.276; F 3.809 -0.946 -2.688; C 2.637 -1.195 -0.638; O 1.538 -0.805 -1.106; C 3.107 -1.109 0.680; C 2.370 -0.503 1.707; C 2.995 -0.437 3.121; F 4.233 -0.945 3.193; F 3.054 0.840 3.546; F 2.227 -1.115 3.997; O 1.230 0.021 1.652; H 4.092 -1.506 0.909; O 0.598 1.967 -0.561; O -0.563 -1.990 0.564; O -1.273 -0.115 -1.690; O -1.570 0.815 1.167; H 0.227 2.696 -0.038; H 0.456 2.213 -1.490; H -1.127 -2.459 -0.073; H -1.019 -2.067 1.417; H -1.543 0.734 -2.077; H -0.919 -0.635 -2.431; H -1.390 0.865 2.121; H -1.869 1.703 0.913", "its_clusters_with_outer_waters": [{"hydrogen_bonds_given_to_the_outer_waters": 7, "hydrogen_bonds_taken_from_them": 4, "ωB97M-V_charge_on_them_e": 0.29, "B3LYP-D4_bonds_to_the_centre_Å": {"carbonyl O of C₅HF₆O₂": [2.075, 2.111], "H₂O": [2.122, 2.125, 2.138, 2.148]}, "ωB97M-V_chemical_potential_less_that_with_no_outer_waters_kJ_per_mol": -12.8}], "the_first_cluster's_B3LYP-D4_atoms_Å": "Co 0.000 0.000 0.000; F 5.072 -1.205 -1.499; C 3.826 -0.931 -1.913; F 3.397 -1.982 -2.634; F 3.898 0.124 -2.749; C 2.838 -0.625 -0.762; O 1.672 -0.404 -1.162; C 3.329 -0.605 0.552; C 2.526 -0.266 1.646; C 3.180 -0.238 3.048; F 4.470 -0.601 3.049; F 3.106 1.002 3.571; F 2.525 -1.064 3.886; O 1.307 0.046 1.657; H 4.377 -0.835 0.723; O 0.295 2.097 -0.356; O -0.263 -2.078 0.343; O -1.214 -0.125 -1.739; O -1.661 0.531 1.237; H -0.560 2.581 -0.254; H 0.602 2.289 -1.255; H -0.193 -2.595 -0.510; H -1.159 -2.254 0.709; H -1.713 0.687 -1.999; H -1.920 -0.827 -1.663; H -1.369 0.695 2.172; H -2.050 1.379 0.912; O 0.111 -3.453 -1.911; H 0.289 -2.794 -2.622; H 0.965 -3.909 -1.690; O -2.950 1.897 -2.410; H -2.885 2.392 -3.240; H -3.728 1.284 -2.506; O 0.179 -1.416 -3.779; H -0.269 -0.840 -3.118; H 1.057 -1.022 -3.894; O -0.489 0.873 3.630; H 0.303 0.550 3.152; H -0.683 0.191 4.292; O 1.802 -3.534 1.539; H 1.051 -2.977 1.233; H 1.404 -4.172 2.150; O -2.881 -1.914 1.206; H -2.642 -0.969 1.348; H -3.392 -2.196 1.979; O -4.875 0.010 -2.560; H -5.629 0.139 -1.965; H -4.364 -0.745 -2.176; O 2.365 -4.630 -0.972; H 2.232 -4.317 -0.047; H 2.261 -5.607 -0.937; O -2.400 -4.367 -2.367; H -1.439 -4.156 -2.255; H -2.511 -4.562 -3.310; O -2.286 2.875 0.002; H -2.722 3.687 0.300; H -2.661 2.649 -0.886; O -3.228 -1.902 -1.513; H -3.255 -2.006 -0.535; H -3.006 -2.796 -1.874; O 2.068 -7.408 -1.021; H 2.707 -7.880 -0.463; H 1.202 -7.703 -0.698"}], "run_times": ["a search by a learned potential (OrbMol-v2, with a cheap continuum), with single points by B3LYP-D4 in C-PCM water in PySCF, 4 runs (3 to 22 atoms): 18 to 286 s each on 8 vCPUs (AMD EPYC).", "relaxation of the likeliest forms by B3LYP-D4 in C-PCM water, in PySCF, 3 runs (14 to 22 atoms): 308 to 1,046 s each on 8 vCPUs (AMD EPYC, Intel Xeon).", "a search by a learned potential (OrbMol-v2, with a cheap continuum), with single points and forces by B3LYP-D4 in C-PCM water in PySCF (22 atoms): 264 s on 8 vCPUs (AMD EPYC).", "relaxation of the likeliest forms by B3LYP-D4 in C-PCM water, in PySCF (3 atoms): 17 s on 4 vCPUs (AMD EPYC).", "vibrations by B3LYP-D4 in C-PCM water, in PySCF (3 atoms): 5 s on 4 vCPUs (AMD EPYC).", "def2-TZVPD single points in PySCF, in four functionals in SMD water, and in ωB97M-V also in C-PCM and a vacuum, 7 runs (3 to 19 atoms): 11 to 529 s each on 4 vCPUs (AMD EPYC).", "vibrations by B3LYP-D4 in C-PCM water, in PySCF, 3 runs (14 to 19 atoms): 216 to 388 s each on 16 vCPUs (AMD EPYC, Intel Xeon).", "a search of outer waters by a learned potential (OrbMol-v2, with a cheap continuum), 8 runs (50 to 63 atoms): 500 to 1,603 s each on 32 vCPUs (AMD EPYC, Intel Xeon).", "relaxation with outer waters by B3LYP-D4 in C-PCM water, in PySCF, 7 runs (50 to 55 atoms): 1,252 to 1,806 s each on 16 vCPUs (AMD EPYC, Intel Xeon).", "vibrations with outer waters by B3LYP-D4 in C-PCM water, in PySCF, 21 runs (50 to 63 atoms): 1,474 to 3,928 s each on 32 vCPUs (AMD EPYC, Intel Xeon).", "def2-TZVPD single points in PySCF, in three functionals in SMD water, 3 runs (55 atoms): 1,372 to 1,709 s each on 16 vCPUs (AMD EPYC).", "def2-TZVPD single points in PySCF, in three functionals in SMD water, 3 runs (50 atoms): 934 to 1,006 s each on 32 vCPUs (AMD EPYC, Intel Xeon).", "a search by a learned potential (OrbMol-v2, with a cheap continuum), with single points and forces by B3LYP-D4 in C-PCM water in PySCF (30 atoms): 1,625 s on 16 vCPUs (Intel Xeon).", "relaxation of the likeliest forms by B3LYP-D4 in C-PCM water, in PySCF (30 atoms): 6,182 s on 16 vCPUs (AMD EPYC).", "def2-TZVPD single points in PySCF, in four functionals in SMD water, and in ωB97M-V also in C-PCM and a vacuum, 4 runs (27 to 30 atoms): 1,220 to 2,197 s each on 8 vCPUs (AMD EPYC, Intel Xeon).", "vibrations by B3LYP-D4 in C-PCM water, in PySCF (27 atoms): 1,217 s on 32 vCPUs (AMD EPYC).", "relaxation with outer waters by B3LYP-D4 in C-PCM water, in PySCF (63 atoms): 5,146 s on 32 vCPUs (Intel Xeon).", "def2-TZVPD single points in PySCF, in three functionals in SMD water (63 atoms): 2,320 s on 60 vCPUs (Intel Xeon)."]}